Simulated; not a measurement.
{"formula": "LaCu2Sn2", "space_group": "I4/mmm", "property": "relaxed structure and formation energy", "method": {"name": "r²SCAN", "program": "dft", "known_error": "On alloys and other crystals with few anions or none in our tests, it missed measured formation enthalpies by 0.05 eV per atom and volumes by 1.5% on average. Its competing phases and elements may have used any of our builds. Put on one zero, their energies agreed within 0.13 meV per atom in nine of ten, but about one magnetic run in fifty ended in another state."}, "notes": ["A learned potential took the relaxation's first steps, and DFT finished it. No distortion of lower symmetry was looked for, except any that an order of spins or orbitals brings, so the crystal may be unstable against one.", "The values with spin–orbit coupling rest on a further run, with no atom moved. All the others leave it out.", "The hull is built from a list of measured and predicted phases of these elements, in the same method. Most of those were relaxed by a learned potential and then loosely by DFT, which in a few left the potential's cell as it was.", "In our tests the cohesive energies of 22 transition metals missed by 0.4 eV per atom on average, and a compound carries its elements' errors in proportion.", "The states at the Fermi level are averaged over about 0.1 eV.", "The formation energy is relative to double hcp La, fcc Cu and grey Sn.", "r²SCAN puts grey tin, the reference for Sn, about 0.1 eV per atom too far below white tin, the metal (against the real difference in Mehl et al., arXiv:2010.07168). So a metal's formation energy can be about 0.1 eV too high for each Sn atom, as our fit to measured intermetallics also finds, with a wide scatter. That changes its energy above the hull only where elemental Sn is a competing phase."], "values": {"formation_energy_eV_per_atom": -0.482, "energy_above_hull_meV_per_atom": 19, "cohesive_energy_eV_per_atom": 4.13, "band_gap_eV": 0.0, "states_at_fermi_level_per_eV_per_atom": 0.3, "unenhanced_sommerfeld_coefficient_mJ_per_K2_per_mol_of_atoms": 0.7, "density_g_per_cm3": 7.69, "volume_Å3_per_atom": 21.74, "magnetic_order": "none", "formation_energy_with_spin_orbit_eV_per_atom": -0.483, "band_gap_with_spin_orbit_eV": 0.0, "states_at_fermi_level_with_spin_orbit_per_eV_per_atom": 0.3, "dimensions_of_bonding": 3, "is_polar": false, "nearest_neighbours_Å": {"Cu–Sn": 2.59, "La–Sn": 3.46}, "neighbours": {"La": "8 Sn at 3.46 Å and 8 Cu at 3.53 Å [2 more Sn at 4.04 Å]", "Cu": "4 Sn at 2.59 Å, 4 Cu at 3.15 Å and 4 La at 3.53 Å", "Sn": "4 Cu at 2.59 Å, 1 Sn at 2.84 Å and 4 La at 3.46 Å [1 more La at 4.04 Å]"}, "lowest_mixture_of_other_formulas": [{"formula": "LaCuSn2", "space_group": "Cmcm", "share_of_atoms": 0.8, "formation_energy_eV_per_atom": -0.598, "structure_is_by_analogy": true}, {"formula": "Cu", "share_of_atoms": 0.2}], "energy_above_that_mixture_meV_per_atom": -3}, "measured": ["Measured on LaCu2Sn2 (P4/nmm): volume 20.94 Å³/atom (diffraction)."], "structure": {"cell": {"a": 4.462, "c": 10.919}, "sites": [["La", "2a", 0, 0, 0], ["Cu", "4d", 0, 0.5, 0.25], ["Sn", "4e", 0, 0, 0.3698]], "relaxed_in": "r²SCAN", "before_relaxation": {"source": "a guess, made by putting other elements into another crystal's structure, and relaxing or resizing it with learned potentials", "space_group": "I4/mmm", "cell": {"a": 4.456, "c": 10.835}, "sites": [["La", "2a", 0, 0, 0], ["Cu", "4d", 0, 0.5, 0.25], ["Sn", "4e", 0, 0, 0.3705]]}}, "notes_on_the_results": {"notes": ["The crystal lies 19 meV per atom above another structure of this formula, a measured one (COD 1524265) in space group P4/nmm. That structure has a formation energy of −0.501 eV per atom and 21.5 Å³ per atom, and is listed with 10 atoms in its primitive cell. On its own mesh of k-points, that structure's gap is zero in r²SCAN.", "The relaxed crystal is itself among the listed phases, one built by analogy with a form of LaCu₂Ge₂.", "No lower state came from starting with parallel spins."]}, "run_times": {"relaxation_and_ground_state": ["The learned potential PET-MAD, first guess at the structure, which DFT may not use (5 atoms): 15 s on 4 vCPUs (AMD EPYC).", "r²SCAN single point, 5 runs (5 atoms): from 6 s (288 k-points, light settings) to 14 s (288 k-points, spin-polarised, light settings) on 4 vCPUs (Intel Xeon), summing to 50 s.", "r²SCAN relaxation, 2 runs (5 atoms, 5 steps): 22 s (864 k-points) and 42 s (400 k-points) on 4 vCPUs (Intel Xeon).", "r²SCAN single point with band energies (5 atoms, 400 k-points, bands at 184 k-points): 18 s on 4 vCPUs (Intel Xeon).", "r²SCAN single point with density of states (5 atoms, 243 k-points, 1,944-point k-mesh for the density of states): 18 s on 4 vCPUs (Intel Xeon).", "r²SCAN+SOC single point with density of states (5 atoms, 243 k-points, 1,944-point k-mesh for the density of states): 18 s on 16 vCPUs (Intel Xeon).", "Together these used 16 vCPU-minutes."]}}